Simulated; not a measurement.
{"formula": "AlP", "space_group": "P6_3mc", "property": "lattice thermal conductivity", "of": {"temperature_K": 300}, "method": {"name": "the phonons' Boltzmann equation with three-phonon, four-phonon and isotope scattering, and wave-like tunnelling between branches, on forces from r²SCAN", "program": "The DFT code, phono3py 4.13 and FourPhonon 1.3, with our own scripts for the force constants", "known_error": "In our test of r²SCAN near 300 K on 44 crystals that are bonded in three dimensions, it lay typically 13% above single crystals' measured values and 50% above polycrystals', and one in ten was off by a factor of 2."}, "notes": ["The conductivity is a mean over directions, for the perfect lattice as it is at 0 K, whether or not that survives to this temperature.", "The force constants were fitted to the forces in 108 randomly displaced supercells, with Born charges found by perturbation theory with r²SCAN.", "The strongest bonds set the cubic forces' share, which says little of a loosely held atom.", "The carriers' medians are weighted by the heat that each mode carries, and that of the free path needn't be the product of the other two. These medians follow whichever modes still carry the heat, so more scattering can raise them.", "Branches are counted from the lowest at each wavevector.", "The phonons' mesh has 3,971 wavevectors, and a listed mode's share of the heat is that of all its equivalent wavevectors together. The modes nearest Γ also stand for the longer waves that the mesh misses, so their shares, and those of the lowest frequencies, depend on the mesh.", "The grains' walls are taken to scatter every phonon. The values by axis within one grain include tunnelling.", "Wavevectors q are in the reciprocal axes of the conventional cell.", "The remaining notes are on the crystal's structure and ground state.", "The gap in r²SCAN is typically 20 to 30% too narrow, by our tests."], "structure": {"cell": {"a": 3.868, "c": 6.35}, "sites": [["Al", "2b", "1/3", "2/3", 0], ["P", "2b", "1/3", "2/3", 0.3748]], "relaxed_in": "r²SCAN", "starting_structure": "a calculated one from the Alexandria database"}, "values": {"conductivity_W_per_m_K": 96, "conductivity_by_axis_W_per_m_K": {"a": 98, "b": 98, "c": 91}, "isotopically_pure_conductivity_W_per_m_K": 96, "conductivity_in_100_nm_grains_W_per_m_K": 33, "conductivity_by_axis_within_one_100_nm_grain_W_per_m_K": {"a": 33, "b": 33, "c": 33}, "frequency_below_which_heat_is_carried_in_100_nm_grains_cm-1": {"50%": 152, "90%": 277}, "percent_of_heat_by_the_lowest_three_branches_in_100_nm_grains": 57, "lattice_thermal_diffusivity_mm2_per_s": 58, "isochoric_heat_capacity_MJ_per_m3_K": 1.66, "heat_carriers": {"median_free_path_nm": 200, "median_speed_km_per_s": 4.2, "median_lifetime_ps": 40, "percent_of_heat_capacity_that_carries_half_the_heat": 2.5}, "frequency_below_which_heat_is_carried_cm-1": {"50%": 107, "90%": 200}, "percent_of_heat_by_frequency_cm-1": {"0 to 50": 18, "50 to 100": 29, "100 to 150": 24, "150 to 200": 19, "200 to 250": 5, "250 to 300": 2, "over 300": 3}, "percent_of_heat_by_branch": {"1": 25, "2": 26, "3": 23, "4": 10, "5": 12, "6": 2, "7 to 12": 2}, "modes_that_carry_the_most_heat": [{"branch": 3, "at": "q = (1/19, 0, 1/11)", "equivalent_wavevectors": 12, "frequency_cm-1": 57, "speed_km_per_s": 7.9, "lifetime_ps": 230, "percent_of_heat": 3.6}, {"branch": 3, "at": "q = (1/19, 0, 0)", "equivalent_wavevectors": 6, "frequency_cm-1": 44, "speed_km_per_s": 8.2, "lifetime_ps": 350, "percent_of_heat": 3.5}, {"branch": 1, "at": "q = (1/19, 0, 1/11)", "equivalent_wavevectors": 12, "frequency_cm-1": 31, "speed_km_per_s": 4.3, "lifetime_ps": 450, "percent_of_heat": 2.1}, {"branch": 2, "at": "q = (1/19, 0, 0)", "equivalent_wavevectors": 6, "frequency_cm-1": 24, "speed_km_per_s": 4.5, "lifetime_ps": 700, "percent_of_heat": 2.0}, {"branch": 2, "at": "q = (1/19, 0, 1/11)", "equivalent_wavevectors": 12, "frequency_cm-1": 36, "speed_km_per_s": 5.1, "lifetime_ps": 290, "percent_of_heat": 1.9}, {"branch": 1, "at": "q = (1/19, 0, 0)", "equivalent_wavevectors": 6, "frequency_cm-1": 22, "speed_km_per_s": 4.2, "lifetime_ps": 630, "percent_of_heat": 1.6}, {"branch": 3, "at": "q = (1/19, 1/19, 1/11)", "equivalent_wavevectors": 12, "frequency_cm-1": 82, "speed_km_per_s": 7.7, "lifetime_ps": 130, "percent_of_heat": 1.6}, {"branch": 3, "at": "q = (1/19, 1/19, 0)", "equivalent_wavevectors": 6, "frequency_cm-1": 74, "speed_km_per_s": 7.7, "lifetime_ps": 190, "percent_of_heat": 1.2}], "heat_capacity_weighted_anharmonic_linewidth_percent_of_frequency": 0.29, "cubic_forces_at_classical_thermal_displacements_percent_of_harmonic": 16, "four_phonon_percent_of_heat_carrying_phonons_scattering": 9, "tunnelling_percent_of_conductivity": 0}, "measured": ["Measured on AlP (F-43m): thermal conductivity 0.9 W/(cm K) (300 K).", "Measured on AlP (zincblende, F-43m): thermal conductivity 90 W/(m K) (298 K).", "Measured on AlP (cubic, F-43m): thermal conductivity 92 W/(m K).", "Measured on AlP (F-43m): thermal conductivity 0.9 W/(cm K), or 90 W/(m K) (300 K).", "Measured on AlP (zincblende, F-43m): thermal conductivity 0.9 W/(cm K)."], "ground_state": {"method": "r²SCAN", "program": "dft", "energy_above_hull_meV_per_atom": 5, "magnetic_order": "none"}, "notes_on_the_results": {"notes": ["The conductivity would be 11% higher without four-phonon scattering, and 3% lower in the relaxation-time approximation.", "Our own correction for the longest sound waves, which phono3py's mesh samples poorly, gives 8% of the conductivity.", "By the fitted force constants, the lowest optical mode at Γ is 111 cm⁻¹, moving the atoms mostly perpendicular to c, with 53% of its kinetic energy on P and 47% on Al; and the lowest mode of the waves that double the cell, at A, is 89 cm⁻¹, moving the atoms mostly perpendicular to c, with 53% of its kinetic energy on P and 47% on Al. A mode can be low because its atoms are heavy, so these shares needn't show which atom is held most loosely.", "A separate calculation of its harmonic spectrum, by frozen waves, found no imaginary mode at its own wavevectors.", "The remaining notes are on the crystal's structure and ground state.", "The crystal lies 5 meV per atom above another structure of this formula, a measured one (COD 9008831) in space group F-43m."]}, "run_times": {"this_property": ["Drawing of randomly displaced supercells: 1 s on 4 vCPUs (AMD EPYC).", "r²SCAN single point, 96 runs: from 8 s (20 atoms, 15 k-points) to 22 s (24 atoms, 20 k-points) on 4 vCPUs (AMD EPYC), summing to 22 min.", "r²SCAN single point, 16 runs: from 6 s (28 atoms, 18 k-points) to 14 s (32 atoms, 36 k-points) on 16 vCPUs (AMD EPYC), summing to 2.1 min.", "r²SCAN DFPT permittivity and Born charges with their ground state (4 atoms, 245 k-points, 847-point k-mesh for the density and further k-points of its own for the field's response): 31 s on 4 vCPUs (AMD EPYC).", "phono3py and FourPhonon, phonon Boltzmann transport with three-phonon scattering and randomly sampled four-phonon processes, after a fit of force constants to given forces (4 atoms, 3,971 three-phonon q-points): 4.2 min on 16 vCPUs (AMD EPYC).", "Together these used 3.1 vCPU-hours."]}}